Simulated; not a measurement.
{"formula": "Rb2UBr4Cl2", "space_group": "C2/m", "property": "refractive index and optical absorption", "method": {"name": "r²SCAN+U by independent particles, moved to HSE06's gap, without excitons, local fields, phonons or spin–orbit coupling", "program": "dft", "known_error": "We have no test on magnets, and in our tests on 54 other crystals with direct gaps over 1.2 eV, it missed the refractive index measured below the gap by 3% on average."}, "notes": ["In a magnet one shift for all transitions is crude, and those within an ion's own shell, which colour many such crystals, are missing. With uranium, spin–orbit coupling could lower the edge by anything from almost nothing to about 1.2 eV, and no value from this spectrum is corrected for that. If p, d or f levels of uranium form a band edge, spin–orbit coupling mixes them, which can brighten a weak or forbidden transition, though not one that parity forbids, and can shrink the spread between polarisations. r²SCAN+U misplaces the f levels of uranium, so the transitions from or to them are unreliable.", "Spin–orbit coupling, which is left out, splits a partly filled f shell, and may change the gap and this spectrum markedly.", "The onsets share the error of HSE06's gap. We have no test on such magnets, and in our tests on four magnetic dioxides of actinides HSE06 missed the measured gap by 0.3 eV on average.", "Coordinates of k are in the reciprocal axes of the conventional cell.", "The remaining notes are on the crystal's structure and ground state.", "The ground state's moments on uranium are the spins alone, without the orbital moments that spin–orbit coupling brings. The real moments on uranium, and their order, may be quite different, or they may vanish.", "In our tests on UO₂, CeO₂ and CeF₃, the gap in r²SCAN+U was about 1 to 3 eV too narrow (against the measured gaps in Chen and Kaltsoyannis, J. Phys. Chem. C 126, 11426, 2022; Lukens et al., Chemical Science, 2023; and Itoh et al., Journal of Luminescence, 2009).", "With spin–orbit coupling a gap in r²SCAN+U is usually too narrow, so it needn't be nearer the real one than the gap without.", "r²SCAN+U can choose the wrong magnetic order, or give one to a crystal that really has none."], "caution": "Some of these results are doubtful; see the notes after them.", "values": {"refractive_index_at_long_wavelengths": 1.76, "electronic_permittivity": 3.09, "refractive_index_at_589_nm": 1.8, "refractive_index_at_589_nm_by_polarisation": {"at 37° from c": 1.77, "at 30° from a": 1.8, "along b": 1.82}, "birefringence_at_long_wavelengths": 0.038, "birefringence_at_589_nm": 0.047, "abbe_number": 27, "onset_of_direct_absorption_at_1_per_μm_eV": 3.1, "onset_above_band_gap_eV": 0.11, "onset_of_direct_absorption_at_10_per_μm_eV": 4.33, "direct_absorption_at_589_nm_per_μm": 0, "efficiency_of_an_ideal_solar_cell_0.5_μm_thick_by_direct_absorption_percent": 1.0}, "structure": {"cell": {"a": 12.86, "b": 7.789, "c": 6.35, "beta": 96.35}, "sites": [["Rb", "4i", 0.3398, 0, 0.7205], ["U", "2a", 0, 0, 0], ["Br", "8j", 0.0998, 0.2571, 0.7874], ["Cl", "4i", 0.1558, 0, 0.2967]], "relaxed_in": "r²SCAN+U (U = 1 eV on uranium)", "starting_structure": "a calculated one from the Alexandria database"}, "ground_state": {"method": "r²SCAN+U", "program": "dft", "energy_above_hull_meV_per_atom": 6, "magnetic_order": "ferromagnetic", "kind_of_order_is_decided_in_this_method": false}, "notes_on_the_results": {"notes": ["Every transition is moved up by 1.17 eV, which makes the least direct gap 3.00 eV, as in HSE06. That is also its band gap.", "The transition across r²SCAN+U's least direct gap, at the zone-boundary point k = (0, 0, 0.5), is forbidden or nearly so: its Kane energy 2|p|²/m is under 0.01 eV. No transition at that point up to 3.0 eV higher has a mean Kane energy of 1 eV.", "Some polarisation reaches 1 per μm at 3.08 eV, but from 3.18 to 3.91 eV none does, and only at 4.01 eV do they all. The first polarisation lies along b and the last at 33° from a, 90° apart. In between, the strongest absorption falls back to 0.00 per μm, at 3.36 eV.", "Up to 10 eV, the mean ε₂, smoothed by 0.1 eV, has peaks of 0.65 at 4.4 eV, 1.9 at 5.5 eV, 3.3 at 7.3 eV and 2.5 at 7.9 eV.", "Sunlight (AM1.5G) offers 1.9 mA/cm² above the band gap of 3.00 eV, of which a film 500 nm thick on a mirror, with no reflection at its front, absorbs 0.4. With only the radiative loss of a perfect absorber with that gap, a film's efficiency would be 1.0%.", "A weaker band lies below the main absorption, and the onset at 1 per μm may be either's.", "The remaining notes are on the crystal's structure and ground state.", "The magnetic order is undecided, since the lowest states are too close to rank with confidence.", "The gap depends on the order: in r²SCAN+U and on the same k-points, another state, with opposed spins and no net moment, has a gap that is 0.10 eV wider."]}, "run_times": {"this_property": ["HSE06 single point with band energies, 2 runs (9 atoms, 36 k-points, bands at 3 k-points, spin-polarised): 7.0 to 59 min each on 16 vCPUs.", "PBEsol+U single point, 2 runs (9 atoms, 9 k-points, spin-polarised): 10 to 20 s each on 4 vCPUs (Intel Xeon).", "PBEsol+U search for the lowest filling of the orbitals (9 atoms, 9 k-points, spin-polarised, light settings): 2.7 min on 4 vCPUs (Intel Xeon).", "r²SCAN+U single point with independent-particle optics, 2 runs (9 atoms, 144 k-points, spin-polarised): 22 s (1 k-point for the optics, 31 empty bands) and 3.6 min (67 empty bands, k·p interpolation between the k-points) on 16 vCPUs (AMD EPYC).", "Together these used 19 vCPU-hours."]}}